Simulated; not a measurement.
{"material": "amorphous SiO₂/largely crystalline HfO₂ with an oxide layer of 50% B and 50% Ca", "family": "dipole layers between amorphous silica and largely crystalline hafnia", "design": {"dopant": "Ca", "codopant": "B", "share": 50}, "added_cations_1e14_per_cm2": {"B": 3.63, "Ca": 3.63}, "method": "Learned potentials made this structure. NEP89 quenched the two films, and PET-MAD relaxed them, and then, with every mass set to 25 u, melted the middle of the stack at 5000 K, held it at 3200 K for 4.5 ps, cooled it to 1400 K in 9 ps and then to 100 K, and relaxed it. r²SCAN at 500 eV (PAW, Γ point, dipole correction) then relaxed it for up to 12 steps, towards 0.12 eV/Å. Atoms tagged 0 stayed where the potentials put them, and those tagged 2 moved as one body. The undoped stacks' and crystalline oxides' values were calculated beforehand in the DFT code, with the same PAW files. A threshold shift is the vacuum step of a blank, which is the same stack with a layer of HfO₂, less this stack's.", "check_against_measurements": "This method missed its check: for six elements, differences between mean shifts were 0.32 V off, where 0.25 was allowed and predicting no change gives 0.44. That supports a large change's direction, and not its size. The other quantities are unchecked. No measured shift was compared for B. No measured shift was compared for Ca.", "limits": "There is no silicon channel, gate metal or fixed charge, and the layer was put at the interface by hand. The potentials have no explicit long-range electrostatics. PET-MAD's energies favour large dipoles more than r²SCAN's do, so it probably exaggerates differences between layers. The slab's free faces can set its gap. The melt's height is fixed by an assumed volume for each oxide, which the added thickness mostly repeats.", "note": "This is one small glass. Its step scatters from glass to glass by 0.6 to 1.2 V, depending on the layer, so only the mean of many is a prediction. A state's shares are as the DFT code divides it among the atoms, and another division would give other shares.", "zero_of_the_shifts": "The blank only adds HfO₂ to HfO₂, which should shift nothing, yet its vacuum step lies 0.26 ± 0.05 V from that of the stack with no layer, for an unknown cause. So the zero of these shifts is unsure by about that much, and those from the blank were mostly more negative than the measured ones.", "threshold_shift_of_all_cells_V": {"mean": -0.657, "standard_error": 0.076, "cells": 128, "mean_from_the_stack_with_no_layer": -0.392}, "r2SCAN": {"vacuum_step_hafnia_less_silica_eV": 0.995, "slab_gap_eV": 3.203, "highest_filled_state_shares": {"O": 0.93, "Si": 0.0, "Hf": 0.02, "Ca": 0.02, "B": 0.04}, "lowest_empty_state_shares": {"O": 0.7, "Si": 0.26, "Hf": 0.0, "Ca": 0.04, "B": 0.0}, "threshold_shift_V": -2.566, "largest_force_left_eV_per_angstrom": 0.105, "dopants": {"B": {"effective_coordination_number": 2.86, "oxygen_bond_angstrom": 1.37, "share_of_its_oxygens_on_Si": 0.18, "share_of_its_oxygens_on_Hf": 0.55}, "Ca": {"effective_coordination_number": 4.4, "oxygen_bond_angstrom": 2.296, "share_of_its_oxygens_on_Si": 0.47, "share_of_its_oxygens_on_Hf": 0.33}}, "Si_O_Si_bridges": 45, "oxygens_on_one_Si": 6, "O_O_bonds": 0}, "structure_from_the_learned_potentials": {"cell_angstrom": [10.5, 10.5, 29.0], "elements": "O Si Si O O Si Si O O Si O O O O O O Si Si O O O O O Si O O O O O Si O O Si Si Si O O O O O Si O Si O O Si O Si O O O O O O Si Si Si O Si O Si O O O O O Si Si Si O O O O O O O Hf O O Hf Hf O Hf O Hf O O Hf O O O Hf O O Hf O Hf O O Hf O O O O Hf O O O Hf Hf O O O Hf O Hf O Hf O O O Hf O Hf O Hf O O O Hf O O Hf O O Hf O Hf O O O Hf O O Ca Ca O O B O O Ca O O Ca O B O B B O O", "tags": "011101101001001000001100111100000101100011010011010001100011010011011000122121121211212112122221111211222212211222212111211221121211122122112122111111111111111111", "positions_angstrom": [[3.617, 1.126, 7.542], [0.01, 1.562, 11.937], [7.806, 0.476, 11.918], [7.858, 0.715, 10.304], [2.63, 7.328, 5.715], [6.705, 5.471, 11.719], [2.801, 2.053, 11.576], [6.095, 4.151, 5.952], [6.754, 6.79, 12.67], [1.507, 3.139, 6.338], [9.418, 0.23, 6.169], [2.215, 8.293, 10.234], [2.141, 4.634, 6.099], [0.182, 6.115, 6.161], [5.977, 2.851, 10.32], [10.441, 2.784, 6.005], [6.279, 2.517, 6.142], [1.749, 6.162, 6.491], [7.219, 9.412, 7.02], [8.988, 1.961, 8.092], [0.663, 8.857, 12.274], [10.296, 2.862, 12.817], [2.459, 2.173, 5.441], [8.832, 9.543, 7.121], [2.342, 3.576, 11.661], [4.626, 8.299, 11.245], [8.14, 7.773, 10.679], [1.844, 1.362, 15.583], [9.32, 8.074, 6.725], [2.61, 7.685, 8.811], [4.846, 8.746, 6.482], [6.202, 2.205, 7.741], [6.778, 5.261, 6.942], [7.674, 8.078, 12.245], [9.443, 6.507, 7.097], [10.319, 1.488, 10.295], [6.898, 1.667, 12.534], [1.699, 2.822, 7.933], [9.465, 6.393, 8.728], [7.808, 2.2, 5.69], [10.413, 7.494, 12.709], [5.628, 5.936, 10.567], [3.26, 8.761, 6.258], [10.32, 6.522, 11.345], [5.09, 1.649, 5.426], [9.194, 1.832, 6.467], [2.973, 1.605, 10.011], [3.042, 8.044, 11.685], [9.324, 9.931, 8.62], [8.112, 5.222, 10.914], [3.969, 6.852, 9.124], [2.619, 8.9, 7.736], [6.53, 4.688, 8.442], [9.331, 0.518, 12.491], [5.782, 2.64, 11.925], [3.077, 2.262, 8.569], [6.088, 8.315, 7.388], [6.265, 6.781, 6.898], [9.05, 6.452, 10.32], [1.604, 1.092, 12.14], [3.602, 1.123, 5.911], [4.317, 2.018, 12.231], [8.343, 5.433, 6.598], [1.749, 6.509, 8.099], [7.079, 9.566, 12.28], [8.94, 7.969, 13.205], [5.746, 3.326, 8.819], [9.15, 0.905, 9.333], [5.192, 7.424, 10.048], [5.972, 8.356, 9.021], [3.092, 10.142, 5.408], [4.138, 3.494, 8.669], [3.949, 0.804, 17.886], [0.372, 7.812, 21.568], [0.421, 9.564, 23.523], [9.497, 6.056, 19.734], [1.787, 9.562, 22.048], [4.294, 9.581, 19.699], [0.57, 6.745, 13.927], [7.036, 2.555, 22.067], [0.129, 7.787, 19.476], [5.625, 0.81, 21.578], [8.039, 2.682, 18.212], [9.077, 0.8, 18.127], [9.628, 4.306, 23.159], [7.774, 10.093, 16.186], [8.48, 9.559, 23.588], [0.111, 4.271, 19.422], [1.55, 2.65, 19.916], [8.147, 4.305, 21.78], [3.742, 4.293, 17.981], [7.036, 6.056, 22.066], [3.223, 9.56, 23.583], [8.482, 6.059, 23.588], [1.787, 2.561, 22.046], [6.811, 9.624, 19.777], [5.391, 7.84, 19.438], [2.88, 9.185, 12.845], [1.551, 5.938, 19.804], [7.039, 9.557, 22.062], [2.809, 6.511, 12.053], [1.521, 9.52, 19.963], [5.666, 2.555, 23.539], [5.62, 4.305, 21.58], [1.786, 6.062, 22.048], [2.902, 7.812, 21.764], [1.187, 3.783, 17.657], [8.15, 7.807, 21.775], [9.626, 7.808, 23.158], [5.286, 4.288, 19.445], [6.808, 6.07, 19.969], [5.622, 7.801, 21.58], [8.48, 2.555, 23.592], [9.628, 0.809, 23.157], [5.667, 6.054, 23.539], [2.774, 9.6, 18.251], [0.37, 4.31, 21.567], [5.394, 0.812, 19.38], [9.49, 2.629, 19.721], [1.096, 9.983, 14.312], [0.423, 2.561, 23.524], [2.75, 2.425, 18.256], [6.771, 2.52, 19.865], [4.369, 4.309, 23.161], [5.665, 9.558, 23.529], [2.861, 6.181, 18.233], [1.496, 7.866, 18.043], [2.904, 0.81, 21.762], [9.182, 4.388, 17.866], [4.369, 7.808, 23.161], [4.317, 6.08, 19.72], [9.311, 7.719, 17.721], [0.029, 0.769, 19.512], [2.9, 4.314, 21.764], [0.422, 6.059, 23.525], [8.093, 9.396, 18.115], [0.375, 0.815, 21.566], [4.37, 0.808, 23.159], [9.502, 9.436, 19.663], [4.24, 2.511, 19.699], [8.153, 0.808, 21.772], [7.996, 6.038, 18.351], [3.224, 2.56, 23.575], [3.223, 6.062, 23.58], [0.766, 7.808, 15.904], [10.192, 2.006, 15.064], [6.684, 4.39, 17.989], [3.992, 7.822, 17.904], [7.45, 0.865, 16.507], [6.062, 4.178, 12.455], [0.593, 4.023, 15.341], [3.309, 5.071, 10.501], [2.351, 9.543, 16.208], [1.736, 5.766, 16.515], [1.133, 4.681, 13.258], [8.028, 2.048, 16.124], [1.142, 4.524, 16.438], [6.788, 7.716, 17.961], [1.564, 9.448, 13.15], [1.89, 0.057, 15.417], [1.433, 0.775, 18.146], [6.604, 1.02, 17.672]]}, "structure_after_r2SCAN": {"cell_angstrom": [10.5, 10.5, 29.0], "elements": "O Si Si O O Si Si O O Si O O O O O O Si Si O O O O O Si O O O O O Si O O Si Si Si O O O O O Si O Si O O Si O Si O O O O O O Si Si Si O Si O Si O O O O O Si Si Si O O O O O O O Hf O O Hf Hf O Hf O Hf O O Hf O O O Hf O O Hf O Hf O O Hf O O O O Hf O O O Hf Hf O O O Hf O Hf O Hf O O O Hf O Hf O Hf O O O Hf O O Hf O O Hf O Hf O O O Hf O O Ca Ca O O B O O Ca O O Ca O B O B B O O", "tags": "011101101001001000001100111100000101100011010011010001100011010011011000122121121211212112122221111211222212211222212111211221121211122122112122111111111111111111", "positions_angstrom": [[3.617, 1.126, 7.542], [0.043, 1.556, 11.944], [7.836, 0.467, 11.925], [7.867, 0.713, 10.305], [2.63, 7.328, 5.715], [6.716, 5.472, 11.717], [2.818, 2.021, 11.559], [6.095, 4.151, 5.952], [6.755, 6.788, 12.659], [1.507, 3.139, 6.338], [9.418, 0.23, 6.169], [2.212, 8.294, 10.234], [2.141, 4.634, 6.099], [0.182, 6.115, 6.161], [5.989, 2.848, 10.312], [10.441, 2.784, 6.005], [6.279, 2.517, 6.142], [1.749, 6.162, 6.491], [7.219, 9.412, 7.02], [8.988, 1.961, 8.092], [0.695, 8.82, 12.37], [10.383, 2.845, 12.841], [2.459, 2.173, 5.441], [8.832, 9.543, 7.121], [2.369, 3.548, 11.594], [4.63, 8.315, 11.227], [8.156, 7.77, 10.684], [2.338, 1.221, 15.474], [9.32, 8.074, 6.725], [2.61, 7.685, 8.811], [4.846, 8.746, 6.482], [6.202, 2.205, 7.741], [6.778, 5.261, 6.942], [7.706, 8.062, 12.264], [9.443, 6.507, 7.097], [10.338, 1.498, 10.289], [6.921, 1.663, 12.521], [1.699, 2.822, 7.933], [9.465, 6.393, 8.728], [7.808, 2.2, 5.69], [10.445, 7.443, 12.761], [5.643, 5.944, 10.558], [3.26, 8.761, 6.258], [10.342, 6.524, 11.347], [5.09, 1.649, 5.426], [9.194, 1.832, 6.467], [2.988, 1.566, 9.99], [3.055, 8.034, 11.679], [9.324, 9.931, 8.62], [8.115, 5.218, 10.898], [3.969, 6.852, 9.124], [2.619, 8.9, 7.736], [6.53, 4.688, 8.442], [9.366, 0.502, 12.458], [5.8, 2.631, 11.924], [3.077, 2.262, 8.569], [6.088, 8.315, 7.388], [6.265, 6.781, 6.898], [9.069, 6.452, 10.334], [1.631, 1.06, 12.132], [3.602, 1.123, 5.911], [4.335, 2.002, 12.206], [8.343, 5.433, 6.598], [1.749, 6.509, 8.099], [7.123, 9.555, 12.293], [8.961, 7.893, 13.218], [5.746, 3.326, 8.819], [9.159, 0.907, 9.344], [5.195, 7.424, 10.048], [5.972, 8.356, 9.021], [3.092, 10.142, 5.408], [4.138, 3.494, 8.669], [4.588, 0.656, 17.872], [1.039, 7.642, 21.554], [1.088, 9.394, 23.509], [10.141, 5.9, 19.719], [2.454, 9.392, 22.034], [4.914, 9.414, 19.673], [0.629, 6.663, 13.941], [7.703, 2.385, 22.053], [0.779, 7.626, 19.471], [6.292, 0.64, 21.564], [8.671, 2.515, 18.23], [9.761, 0.649, 18.06], [10.294, 4.136, 23.145], [8.372, 9.942, 16.166], [9.147, 9.39, 23.574], [0.759, 4.109, 19.419], [2.196, 2.502, 19.898], [8.814, 4.135, 21.766], [4.414, 4.136, 17.961], [7.703, 5.886, 22.052], [3.89, 9.39, 23.569], [9.148, 5.889, 23.574], [2.454, 2.391, 22.032], [7.448, 9.458, 19.769], [6.027, 7.68, 19.424], [2.919, 9.15, 12.849], [2.2, 5.773, 19.768], [7.706, 9.387, 22.048], [2.847, 6.493, 12.022], [2.17, 9.352, 19.92], [6.333, 2.385, 23.525], [6.287, 4.135, 21.566], [2.453, 5.892, 22.034], [3.569, 7.642, 21.75], [1.855, 3.659, 17.631], [8.817, 7.637, 21.761], [10.293, 7.638, 23.144], [5.939, 4.139, 19.444], [7.446, 5.894, 19.947], [6.288, 7.631, 21.566], [9.147, 2.385, 23.578], [10.295, 0.639, 23.143], [6.334, 5.884, 23.525], [3.405, 9.447, 18.207], [1.037, 4.141, 21.553], [6.02, 0.643, 19.399], [10.138, 2.457, 19.704], [1.272, 9.847, 14.455], [1.09, 2.391, 23.51], [3.415, 2.29, 18.272], [7.417, 2.354, 19.86], [5.036, 4.139, 23.147], [6.332, 9.388, 23.516], [3.506, 6.02, 18.194], [2.134, 7.689, 18.013], [3.571, 0.64, 21.748], [9.83, 4.214, 17.859], [5.036, 7.638, 23.147], [4.947, 5.93, 19.687], [9.958, 7.56, 17.683], [0.683, 0.608, 19.49], [3.567, 4.144, 21.75], [1.089, 5.889, 23.511], [8.716, 9.244, 18.105], [1.042, 0.645, 21.552], [5.037, 0.638, 23.145], [10.14, 9.276, 19.625], [4.885, 2.358, 19.708], [8.82, 0.638, 21.758], [8.646, 5.871, 18.346], [3.89, 2.391, 23.561], [3.89, 5.892, 23.566], [1.229, 7.623, 15.973], [10.677, 1.875, 15.179], [7.332, 4.222, 17.986], [4.63, 7.667, 17.864], [8.026, 0.7, 16.515], [6.057, 4.176, 12.436], [1.136, 3.881, 15.345], [3.363, 5.055, 10.51], [2.841, 9.399, 16.15], [2.387, 5.609, 16.42], [1.267, 4.64, 13.293], [8.548, 1.906, 16.121], [1.77, 4.378, 16.408], [7.436, 7.557, 17.962], [1.622, 9.364, 13.248], [2.303, -0.088, 15.429], [2.087, 0.638, 18.118], [7.243, 0.816, 17.716]]}, "run_times": ["melt and quench of 2 cells with the learned potential PET-MAD, 64 runs (162 atoms): 2,116 to 6,489 s each on 4 vCPUs (AMD EPYC, Intel Xeon).", "r²SCAN relaxation, 128 runs (162 atoms): 113 to 1,052 s each on 16 vCPUs (AMD EPYC, Intel Xeon).", "HSE06 single point, 4 runs (162 atoms): 430 to 796 s each on 16 vCPUs (AMD EPYC, Intel Xeon)."]}